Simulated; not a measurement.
{"formula": "WMn2B4", "space_group": "Immm", "property": "phonon spectrum", "method": {"name": "harmonic phonons by finite displacements in r²SCAN", "program": "The DFT code for the forces and phonopy 4.13 for the interpolation, with our own scripts for the force constants and sums", "known_error": "In our tests on crystals that r²SCAN makes magnetic metals, the highest optical frequency at Γ, without any longitudinal shift, was typically 4% from the measured one and at worst 19% (12 crystals), but it gave a stable ferromagnet (hcp Co) a large imaginary mode in two programs."}, "notes": ["The force constants are from frozen waves at 18 distinct wavevectors, on a superlattice that is at least 12 Å across.", "The electrons are smeared by 0.15 eV, which weakens any anomaly that comes from the Fermi surface.", "The sums over the modes are given whether or not the crystal survives to each temperature, and leave out anharmonicity, thermal expansion, the electrons' part and the spins' part.", "The k-points can move a metal's low modes far: in our tests a denser mesh raised one by half in one metal, and made a large imaginary one real in another.", "An instability that the Fermi surface causes between the calculated wavevectors could be missed, as could a weak one to a uniform strain.", "The Debye temperature is that of a Debye spectrum with the same mean frequency, and can lie far from the usual one, which rests on the sound waves.", "The dispersion's lines are in the reciprocal axes of the conventional cell, and run from Γ up to the wave that doubles the primitive cell. A point with * is interpolated, which is least sure for the lowest branches, and can make a real mode imaginary.", "Wavevectors q are in the reciprocal axes of the conventional cell.", "The values leave out spin–orbit coupling.", "The remaining notes are on the crystal's structure and ground state.", "r²SCAN can give a metal moments that are too large, or that the real one lacks, and can choose the wrong order."], "values": {"has_imaginary_modes": false, "highest_frequency_cm-1": 827, "optical_frequencies_at_gamma_cm-1": [167, 181, 223, 227, 228, 328, 446, 470, 476, 480, 499, 571, 575, 608, 652, 755, 780, 816], "frequencies_at_zone_boundary_cm-1": {"q = (0, 0, 1)": [89, 91, 130, 152, 159, 226, 231, 232, 297, 435, 452, 485, 487, 487, 566, 598, 610, 654, 754, 783, 813], "q = (0, 1/2, 1/2)": [139, 146, 162, 219, 221, 249, 251, 279, 284, 452, 454, 490, 526, 541, 548, 618, 663, 676, 735, 785, 796], "q = (1/2, 0, 1/2)": [140, 151, 159, 215, 219, 252, 256, 283, 288, 483, 493, 510, 524, 529, 581, 600, 636, 762, 773, 778, 807], "q = (1/2, 1/2, 0)": [152, 161, 167, 244, 248, 254, 278, 281, 294, 492, 498, 525, 547, 549, 615, 616, 653, 742, 744, 760, 783]}, "dispersion_cm-1": {"(ζ, 0, 0)": {"ζ = 0": [0, 0, 0, 167, 181, 223, 227, 228, 328, 446, 470, 476, 480, 499, 571, 575, 608, 652, 755, 780, 816], "ζ = 1/4*": [112, 116, 162, 188, 217, 225, 225, 247, 309, 474, 480, 498, 509, 535, 583, 589, 595, 682, 728, 811, 822], "ζ = 1/2": [139, 151, 158, 214, 220, 249, 256, 285, 285, 483, 492, 509, 526, 528, 581, 600, 636, 763, 774, 778, 807], "ζ = 3/4*": [121, 130, 152, 180, 217, 222, 228, 262, 302, 465, 486, 490, 523, 525, 578, 592, 593, 686, 726, 811, 823], "ζ = 1": [89, 91, 130, 152, 159, 226, 231, 232, 297, 435, 452, 485, 487, 487, 566, 598, 610, 654, 754, 783, 813]}, "(0, ζ, 0)": {"ζ = 0": [0, 0, 0, 167, 181, 223, 227, 228, 328, 446, 470, 476, 480, 499, 571, 575, 608, 652, 755, 780, 816], "ζ = 1/4*": [106, 108, 149, 195, 217, 221, 231, 254, 315, 445, 468, 479, 504, 522, 554, 611, 620, 670, 742, 785, 798], "ζ = 1/2": [138, 146, 162, 219, 221, 247, 260, 267, 290, 452, 454, 490, 521, 543, 550, 618, 664, 675, 735, 785, 796], "ζ = 3/4*": [126, 132, 141, 187, 207, 227, 229, 272, 288, 442, 469, 470, 514, 520, 564, 609, 619, 669, 742, 787, 798], "ζ = 1": [89, 91, 130, 152, 159, 226, 231, 232, 297, 435, 452, 485, 487, 487, 566, 598, 610, 654, 754, 783, 813]}, "(0, 0, ζ)": {"ζ = 0": [0, 0, 0, 167, 181, 223, 227, 228, 328, 446, 470, 476, 480, 499, 571, 575, 608, 652, 755, 780, 816], "ζ = 1/4*": [30, 31, 49, 166, 179, 224, 228, 228, 324, 443, 471, 475, 478, 498, 570, 580, 609, 653, 755, 781, 815], "ζ = 1/2": [57, 59, 91, 162, 172, 226, 228, 229, 314, 438, 464, 474, 482, 496, 567, 589, 610, 654, 754, 781, 814], "ζ = 3/4*": [79, 82, 120, 156, 164, 227, 230, 231, 303, 435, 455, 479, 486, 492, 566, 596, 610, 654, 754, 782, 813], "ζ = 1": [89, 91, 130, 152, 159, 226, 231, 232, 297, 435, 452, 485, 487, 487, 566, 598, 610, 654, 754, 783, 813]}}, "density_of_states": {"bin_width_cm-1": 50, "percent_of_modes": [0, 1, 7, 9, 14, 11, 1, 0, 1, 12, 12, 5, 8, 4, 5, 7, 4]}, "mean_frequency_cm-1": 441, "mean_frequency_by_element_cm-1": {"W": 157, "Mn": 257, "B": 604}, "debye_temperature_of_the_mean_frequency_K": 847, "widest_gap_cm-1": 107, "branch_groups": [{"branches": 9, "range_cm-1": [0, 328], "kinetic_energy_percent": {"Mn": 64, "W": 33}}, {"branches": 12, "range_cm-1": [435, 827], "kinetic_energy_percent": {"B": 97}}], "zero_point_energy_meV_per_atom": 82.1, "vibrational_free_energy_meV_per_atom": {"50 K": 82, "100 K": 81, "200 K": 75, "298 K": 63, "600 K": -6, "1000 K": -152}, "vibrational_entropy_J_per_K_mol_atoms": {"50 K": 0.4, "100 K": 2.7, "200 K": 8.8, "298 K": 14.7, "600 K": 28.7, "1000 K": 40.6}, "isochoric_heat_capacity_J_per_K_mol_atoms": {"50 K": 1.4, "100 K": 5.6, "200 K": 12.5, "298 K": 17.0, "600 K": 22.3, "1000 K": 23.9}, "isochoric_specific_heat_at_298_K_J_per_g_K": 0.354, "mean_on_site_force_constant_N_per_m": {"W": 302, "Mn": 232, "B": 244}, "rms_displacement_along_one_axis_at_298_K_Å": {"W": 0.045, "Mn": 0.052, "B": 0.06}, "rms_displacement_along_one_axis_at_0_K_Å": {"W": 0.025, "Mn": 0.036, "B": 0.053}, "rms_displacement_by_axis_at_298_K_Å": {"W": {"a": 0.044, "b": 0.046, "c": 0.046}, "Mn": {"a": 0.055, "b": 0.053, "c": 0.049}, "B": {"a": 0.057, "b": 0.063, "c": 0.061}}}, "structure": {"cell": {"a": 3.008, "b": 3.087, "c": 12.868}, "sites": [["W", "2a", 0, 0, 0], ["Mn", "4j", 0.5, 0, 0.1866], ["B", "4i", 0, 0, 0.4287], ["B", "4j", 0.5, 0, 0.3539]], "relaxed_in": "r²SCAN", "starting_structure": "a calculated one from the Materials Project"}, "ground_state": {"method": "r²SCAN", "program": "dft", "energy_above_hull_meV_per_atom": 37, "magnetic_order": "ferromagnetic"}, "notes_on_the_results": {"notes": ["The zone's boundary is listed only where a wave doubles the cell. The softest mode there has 86% of its kinetic energy on W, and moves the atoms mostly along b. W moves furthest.", "The forces are those of its calculated ferromagnetic order at 0 K."]}, "run_times": {"this_property": ["r²SCAN single point, 123 runs (spin-polarised): from 14 s (7 atoms, 1,600 k-points) to 5.7 min (28 atoms, 400 k-points) on 16 vCPUs, summing to 4.7 h.", "phonopy, phonon spectrum and thermal properties from given force constants (7 atoms): 2 s on 4 vCPUs (AMD EPYC).", "phonopy, phonon density of states from given force constants (7 atoms): 2 s on 4 vCPUs (AMD EPYC).", "phonopy, phonon dispersion from given force constants (7 atoms): 2 s on 4 vCPUs (AMD EPYC).", "Together these used 76 vCPU-hours."]}}